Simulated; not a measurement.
{"formula": "Ba6Bi4O", "space_group": "P4/mnc", "property": "Bader charges", "method": {"name": "r²SCAN+rVV10, with Bader's analysis of the density", "program": "our DFT code", "known_error": "In our tests on over 100 crystals, our DFT code's and VASP's mean charges of an element differed by 0.01 e in the median, and by about 0.3 e at most, in perchlorates, where our DFT code's match a calculation with all the electrons."}, "notes": ["A Bader charge is not an oxidation state: in a salt it's usually smaller, and in an alloy it also counts how the atoms share the space.", "Our own script averages the atoms' charges, and gives any maximum of the density on a bond between two like atoms of a non-metal or metalloid to those atoms.", "The values leave out spin–orbit coupling.", "The remaining notes are on the crystal's structure and ground state.", "The ground state's band edges weren't searched for again with spin–orbit coupling, so its gap with that may be too wide. The ground state's two gaps alone don't show whether spin–orbit coupling has inverted the bands.", "Without spin–orbit coupling, the gap in r²SCAN+rVV10 of a compound of Pb, Bi or Po can be far wider than the real one, as it is in PbTe and Bi₂Te₃.", "With spin–orbit coupling a gap in r²SCAN+rVV10 is usually too narrow, unless the bands are inverted, so it needn't be nearer the real one than the gap without.", "r²SCAN+rVV10 can choose the wrong magnetic order, or give one to a crystal that really has none."], "values": {"mean_charges_e": {"Ba": 1.25, "Bi": -1.53, "O": -1.43}, "mean_basin_volumes_Å3": {"Ba": 31.8, "Bi": 54.7, "O": 18.5}}, "structure": {"cell": {"a": 9.24, "c": 10.032}, "sites": [["Ba", "4e", 0, 0, 0.2407], ["Ba", "8h", 0.1363, 0.3126, 0], ["Bi", "8g", 0.1352, 0.6352, 0.25], ["O", "2a", 0, 0, 0]], "relaxed_in": "r²SCAN+rVV10", "starting_structure": "a calculated one from the Alexandria database"}, "ground_state": {"method": "r²SCAN+rVV10", "program": "our DFT code", "energy_above_hull_meV_per_atom": 102, "magnetic_order": "antiferromagnetic"}, "run_times": {"this_property": ["Our DFT code, r²SCAN+rVV10 single point with Bader charges (44 atoms, 4×4×4 k-mesh, spin-polarised): 5.5 min on 16 vCPUs (Intel Xeon)."]}}